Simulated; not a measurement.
{"formula": "Cs2TiO2S", "space_group": "Cmcm", "property": "band gap", "method": {"name": "HSE06, without phonons or spin–orbit coupling, but for the values that name the coupling", "program": "dft", "known_error": "In our tests on 25 oxides of early transition metals to which it gave 2 to 4 eV, HSE06 missed the measured gap, mostly an edge of absorption, by 0.4 eV on average, and was usually too wide."}, "notes": ["Coordinates of k are in the reciprocal axes of the conventional cell."], "structure": {"cell": {"a": 11.357, "b": 8.758, "c": 5.604}, "sites": [["Cs", "8g", 0.1733, 0.1615, 0.25], ["Ti", "4c", 0, 0.557, 0.25], ["O", "8e", 0.3907, 0, 0], ["S", "4c", 0, 0.82, 0.25]], "relaxed_in": "r²SCAN", "starting_structure": "a calculated one, made by putting other elements into a structure from the Materials Project or the Crystallography Open Database and relaxing it with the learned potential PET-OMat"}, "values": {"band_gap_eV": 3.77, "gap_type": "indirect", "valence_top_at": "Γ", "conduction_bottom_at": "zone-boundary point k = (1, 0, 0)", "least_direct_gap_eV": 3.94, "least_direct_gap_at": "zone-boundary point k = (1, 0, 0)", "band_gap_with_spin_orbit_eV": 3.76}, "ground_state": {"method": "r²SCAN", "program": "dft", "energy_above_hull_meV_per_atom": 0, "band_gap_eV": 2.96, "magnetic_order": "none"}, "notes_on_the_results": {"notes": ["The gap with spin–orbit coupling is HSE06's, less the 0.01 eV that the coupling takes from the gap in r²SCAN on this structure."]}, "run_times": {"this_property": ["HSE06 single point with band energies (12 atoms, 36 k-points, bands at 4 k-points): 18 s on 16 vCPUs (Intel Xeon).", "r²SCAN+SOC single point with band energies (12 atoms, 36 k-points, with a search for the band edges over many further k-points): 22 s on 16 vCPUs (Intel Xeon).", "Together these used 11 vCPU-minutes.", "Of these, the runs added for a study of the band edges with spin–orbit coupling (methods run: r²SCAN+SOC) used 5.9 vCPU-minutes.", "A calculation may also rest on runs that weren't added for it."]}}